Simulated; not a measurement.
{"formula": "DyZnGa", "space_group": "P6_3/mmc", "property": "Bader charges", "method": {"name": "r²SCAN, with Bader's analysis of the density", "program": "our DFT code", "known_error": "In our tests on ten compounds of lanthanides with 4f in the core, our DFT code's charge on the lanthanide was 0.03 to 0.08 e higher than VASP's, and no other element's differed by more."}, "notes": ["A Bader charge is not an oxidation state: in a salt it's usually smaller, and in an alloy it also counts how the atoms share the space.", "Our own script averages the atoms' charges, and gives any maximum of the density on a bond between two like atoms of a non-metal or metalloid to those atoms.", "Electrons between the atoms, as in an electride, count as an atom's unless the density has a maximum there.", "The remaining notes are on the crystal's structure and ground state.", "A real form can lie above another if it is made at high pressure or temperature. DFT can also misrank two forms, as r²SCAN puts rutile above anatase, and hcp Co above bcc.", "Dy is calculated as trivalent, with its 4f electrons held in the core, so their moment and levels are left out. Its PAW file is pslibrary's, regenerated with an added f projector that was set by agreement with VASP."], "caution": "The crystal's structure or ground state is in some doubt; see the notes after the results.", "values": {"mean_charges_e": {"Dy": 1.5, "Zn": -0.52, "Ga": -0.98}, "mean_basin_volumes_Å3": {"Dy": 17.6, "Zn": 18.9, "Ga": 23.1}}, "structure": {"cell": {"a": 4.341, "c": 7.301}, "sites": [["Dy", "2a", 0, 0, 0], ["Zn", "2c", "1/3", "2/3", 0.25], ["Ga", "2d", "1/3", "2/3", 0.75]], "relaxed_in": "r²SCAN", "starting_structure": "a calculated one from the Materials Project"}, "ground_state": {"method": "r²SCAN", "program": "our DFT code", "energy_above_hull_meV_per_atom": 29, "magnetic_order_without_4f_moments": "none"}, "notes_on_the_results": {"notes": ["The remaining notes are on the crystal's structure and ground state.", "The crystal lies 29 meV per atom above another structure of this formula, one built by analogy with a form of ErZnGa, in space group P6_3mc."]}, "run_times": {"this_property": ["Our DFT code, r²SCAN single point with Bader charges (6 atoms, 1,008 k-points): 17 s on 4 vCPUs (AMD EPYC)."]}}